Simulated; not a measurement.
{"fragment": "N(CH3)2", "formula": "C2H6N", "face": "HfSi(210)", "about": "Part of a network of reactions for the thermal atomic layer deposition of HfSi on itself. The slab was cut from the crystal at rev-vdW-DF2's lattice (a = 6.878, b = 3.778, c = 5.234 Å), and is 6.0 Å thick, with its lowest 42% of atoms held and Si outermost. In rev-vdW-DF2 it had the lowest surface energy of 39 endings of 9 low-index faces that aren't polar, each in its smallest cell, at chemical potentials midway between those of the film's equilibria with its two neighbouring solids. In rev-vdW-DF2's tests of this slab with Cl, CO and an adatom, a finer k-mesh than the energies' moved an energy of adsorption by up to 0.004 eV (0.2%), a wider cell (where the site was the same) by 0.009 eV (0.5%), and more held layers by 0.07 eV (4.1%), where the percentages are of those energies' mean size.", "method": "Plane-wave PAW DFT. rev-vdW-DF2 made the structures and vibrations, from starts that learned potentials proposed, and r²SCAN+rVV10, optB88-vdW and RPBE are single points on those structures. optB88-vdW is close kin to rev-vdW-DF2, so their agreement shows little, and RPBE has no dispersion, so it binds large fragments too weakly. A star marks what is adsorbed. Each fragment is alone in its cell on a clean face, where a film that grows is crowded and rough. Energies are electronic, with no zero-point energy unless they say so. The slab is Hf24Si24, with its lowest 20 atoms held, in a cell of 1.07 nm² by 22.5 Å, with a dipole correction. Its k-mesh is 2×2 shifted for structures and 3×3 for energies, which are extrapolated from a Gaussian smearing of 0.2 eV. Each energy had a search for lower electronic states. rev-vdW-DF2's also tested for a magnet, and the other methods have spin only where it found one. Free molecules and solids were relaxed in rev-vdW-DF2 too, in cells and meshes of their own, and each method has one cutoff for them and the slab. Atoms count as bonded within 1.22 times the sum of their covalent radii plus 0.1 Å, and hollows of different stacking aren't told apart. Wavenumbers are with the slab held still, so by the reduced mass the stretch of a bond to one of its atoms is too low, by up to about half where that atom is much the lighter.", "search": "The learned potential PET-MAD relaxed 112 starts, which were made by docking it at random sites. It then tried 64 changes to the lowest. Another learned potential relaxed 144 more starts. DFT relaxed 5 of the proposed structures.", "known_errors": ["Against 9 binding energies of H, O and small molecules on Ru, Rh and Ir, derived from measurements, the mean absolute error was 0.33 eV (29% of the mean size) in rev-vdW-DF2, 0.49 (43%) in r²SCAN+rVV10, 0.33 (29%) in optB88-vdW and 0.29 (25%) in RPBE. In rev-vdW-DF2, all of them were too strong. RPBE's error is mostly that of NH₃ and two alkanes, which it binds too weakly or not at all. In rev-vdW-DF2, 7 differences between them of over 0.2 eV (0.61 on average) were 25% off, and 100% had the right sign. So rev-vdW-DF2 missed our pass mark (0.2 eV and 25%, with differences under 50% off and 85% right in sign). Trends between faces are barely tested. No measured case had a halogen, a precursor or a large ligand, or was on Mo or a compound.", "A random 75 early fragments were searched again, about three times as hard and from another seed. In rev-vdW-DF2 that found a state over 0.1 eV lower (3% of a mean formation energy) in 6 of them, by at most 0.8 eV. The larger ones among them had had about 50 to 65 starts on PET-MAD, where later ones have 112."], "first_starts_that_became_something_else_on_PET-MAD": {"CH3NCH2* + H*": 2}, "formation_energy_eV": {"reaction": "2 CH4(g) + NH3(g) → N(CH3)2* + 2.5 H2(g)", "rev-vdW-DF2": 0.99, "r²SCAN+rVV10": 1.24, "optB88-vdW": 0.87, "RPBE": 1.94, "range": "1.07 eV, 85% of their mean size (0.37 eV without RPBE)", "signs": "agree"}, "in_rev-vdW-DF2": {"bonded": "N to 1 Hf", "bonds_to_the_slab_Å": {"N5–Hf(s)": [2.06]}, "own_bonds_Å": {"C1–H2": 1.11, "C1–H3": 1.1, "C1–H4": 1.11, "C1–N5": 1.45, "N5–C6": 1.46, "C6–H7": 1.1, "C6–H8": 1.11, "C6–H9": 1.11}, "bader_charge_e": -0.49, "bader_charges_e": {"C1": 0.33, "H2": -0.0, "H3": -0.01, "H4": -0.01, "N5": -1.13, "C6": 0.33, "H7": -0.01, "H8": -0.0, "H9": -0.0}, "work_function_eV": {"clean": 4.4, "with_it": 4.19}, "d_band_centre_of_the_bonded_atoms_when_clean_eV": 1.36, "largest_move_of_a_slab_atom_Å": 0.35, "wavenumbers_cm-1": "39 56 70 161 185 209 266 331 504 932 1032 1050 1104 1121 1218 1378 1401 1412 1424 1428 1444 2856 2862 2896 2903 2987 2992", "poses_and_their_eV_above_it_on_the_structures_mesh": [["N to 1 Hf", 0.0], ["N to 1 Hf", 0.02], ["N to 1 Hf and 1 Si", 0.07]], "structure_Å": "C1 0.00 0.00 2.71; H2 0.75 -0.29 3.48; H3 -0.16 -0.87 2.06; H4 -0.95 0.22 3.24; N5 0.46 1.16 1.96; C6 0.69 2.28 2.85; H7 1.05 3.16 2.29; H8 -0.24 2.57 3.38; H9 1.45 2.03 3.61; Hf(s) 0.54 1.29 -0.09"}, "run_times": ["a search for a fragment's poses with the learned potential PET-MAD (57 atoms): 356 s on 16 vCPUs (Intel Xeon).", "relaxations with a learned potential, and not DFT (57 atoms): 29 s on one shared H100.", "rev-vdW-DF2 relaxation of a slab, 6 runs (48 to 57 atoms): 61 to 575 s each on 16 vCPUs (AMD EPYC, Intel Xeon).", "rev-vdW-DF2 single point on a slab, with a search for lower electronic states, 3 runs (48 to 57 atoms): 25 to 333 s each on 16 vCPUs (Intel Xeon).", "r²SCAN+rVV10 single point on a slab, with a search for lower electronic states, 2 runs (48 to 57 atoms): 90 to 147 s each on 16 vCPUs (AMD EPYC).", "optB88-vdW single point on a slab, with a search for lower electronic states, 2 runs (48 to 57 atoms): 50 to 86 s each on 16 vCPUs (AMD EPYC, Intel Xeon).", "RPBE single point on a slab, with a search for lower electronic states, 2 runs (48 to 57 atoms): 24 to 111 s each on 16 vCPUs (AMD EPYC, Intel Xeon).", "rev-vdW-DF2 force constants of an adsorbate by finite differences in the DFT code, 2 runs (57 atoms): 370 to 641 s each on 16 vCPUs (Intel Xeon)."]}